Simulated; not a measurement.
{"formula": "FeCrV4O12", "space_group": "C2", "property": "relaxed structure and formation energy", "method": {"name": "r²SCAN+U (U = 2.5 eV on Fe, 1 eV on Cr and 1 eV on V)", "program": "dft", "known_error": "On oxides and halides with a U in our tests, it missed measured formation enthalpies by 0.03 eV per atom and volumes by 1% on average. Its competing phases and elements may have used one too. Put on one zero, their energies agreed within 0.13 meV per atom in nine of ten, but about one magnetic run in fifty ended in another state."}, "notes": ["A learned potential took the relaxation's first steps, and DFT finished it. No distortion of lower symmetry was looked for, except any that an order of spins or orbitals brings, so the crystal may be unstable against one.", "The hull is built from a list of measured and predicted phases of these elements, in the same method. Most of those were relaxed by a learned potential and then loosely by DFT, which in a few left the potential's cell as it was.", "The energies of the metals with a U, and of O₂, F₂ and Cl₂, each have a shift that is fitted to measured formation enthalpies.", "A label such as V1 counts that element's sites, in the structure's order.", "The formation energy is relative to Fe's fitted energy, Cr's fitted energy, V's fitted energy and O₂'s fitted energy.", "In our tests on oxides, the gap in r²SCAN with a U missed measured ones by 0.5 eV on average, and was about as often too wide as too narrow.", "r²SCAN+U can choose the wrong magnetic order, or give one to a crystal that really has none."], "caution": "Some of these results are doubtful; see the notes after them.", "structure": {"cell": {"a": 10.23, "b": 8.988, "c": 5.461, "beta": 110.12}, "sites": [["Fe", "2a", 0, 0.0018, 0], ["Cr", "2b", 0, 0.8339, 0.5], ["V", "4c", 0.2111, 0.3166, 0.0348], ["V", "4c", 0.2175, 0.5263, 0.561], ["O", "4c", 0.0998, 0.9878, 0.3859], ["O", "4c", 0.11, 0.8381, 0.8782], ["O", "4c", 0.1316, 0.6852, 0.4602], ["O", "4c", 0.1418, 0.3863, 0.7278], ["O", "4c", 0.1571, 0.4182, 0.2394], ["O", "4c", 0.1686, 0.1288, 0.0572]], "relaxed_in": "r²SCAN+U (U = 2.5 eV on Fe, 1 eV on Cr and 1 eV on V)", "before_relaxation": {"source": "a calculated one from the Alexandria database", "space_group": "C2", "cell": {"a": 10.468, "b": 9.19, "c": 5.55, "beta": 109.96}, "sites": [["Fe", "2a", 0, 0, 0], ["Cr", "2b", 0, 0.8324, 0.5], ["V", "4c", 0.2123, 0.3161, 0.0407], ["V", "4c", 0.2204, 0.5272, 0.5681], ["O", "4c", 0.098, 0.9855, 0.3787], ["O", "4c", 0.1101, 0.8392, 0.8792], ["O", "4c", 0.1316, 0.6844, 0.4646], ["O", "4c", 0.1445, 0.3869, 0.7347], ["O", "4c", 0.1594, 0.4177, 0.2466], ["O", "4c", 0.1667, 0.1292, 0.0575]]}}, "values": {"formation_energy_eV_per_atom": -2.255, "energy_above_hull_meV_per_atom": 48, "band_gap_eV": 1.15, "gap_is_direct": false, "least_direct_gap_eV": 1.18, "density_g_per_cm3": 3.55, "volume_Å3_per_atom": 13.1, "magnetic_order": "ferrimagnetic", "kind_of_order_is_decided_in_this_method": true, "net_moment_μB_per_formula_unit": 0.0, "dimensions_of_bonding": 3, "is_polar": true, "nearest_neighbours_Å": {"V–O": 1.67, "Cr–O": 1.94, "Fe–O": 2.0}, "neighbours": {"Fe": "6 O (4 at 2.00 and 2 at 2.09 Å)", "Cr": "6 O (2 at 1.94, 2 at 1.96 and 2 at 1.98 Å) [CrO₆ octahedron, angles 80 to 99°]", "V1": "4 O at 1.68 to 1.76 Å [VO₄ tetrahedron, angles 106 to 113°]", "V2": "5 O (4 at 1.67 to 1.91 and 1 at 2.21 Å) [distorted VO₅ trigonal bipyramid]", "O1 and O2": "1 V at 1.74 to 1.82 Å, 1 Cr at 1.94 to 1.98 Å and 1 Fe at 2.00 to 2.09 Å", "O3": "1 V at 1.67 Å and 1 Cr at 1.96 Å (V–O–Cr 148°)", "O4": "2 V at 1.70 and 1.87 Å (129° apart)", "O5": "2 V at 1.68 and 1.91 Å (144° apart)", "O6": "2 V at 1.76 and 2.21 Å and 1 Fe at 2.00 Å"}, "shortest_distances_of_other_pairs_Å": {"Fe–V": 3.06, "Fe–Cr": 3.12, "Cr–V": 3.17, "V–V": 3.22}, "lowest_mixture_of_other_formulas": [{"formula": "Cr2V4O13", "space_group": "P2_1/c", "share_of_atoms": 0.528, "formation_energy_eV_per_atom": -2.358, "structure_is_from": "the Materials Project"}, {"formula": "VO2", "space_group": "P2_1/c", "share_of_atoms": 0.333, "formation_energy_eV_per_atom": -2.465, "structure_is_from": "our own calculations"}, {"formula": "Fe2O3", "space_group": "R-3c", "share_of_atoms": 0.139, "formation_energy_eV_per_atom": -1.703, "structure_is_from": "the Materials Project"}], "energy_above_that_mixture_meV_per_atom": 48}, "notes_on_the_results": {"notes": ["Through its 6 O, Fe shares edges with 2 Cr and 2 V, and corners with 4 V. Through its 6 O, Cr shares edges with 2 Fe, and corners with 6 V. Through its 4 O, V1 shares corners with 2 Fe, 1 Cr and 3 V (V–O–V 114 to 144°). Through its 5 O, V2 shares an edge with 1 Fe, and corners with 2 Cr and 3 V (V–O–V 114 to 144°).", "Another structure of this formula, one from the Materials Project in space group P1, lies 2 meV per atom above the crystal, which counts as a tie, and has nearly the same volume.", "Occupations of the d shells' natural orbitals, out of 1 for each spin, with U = 1 eV on Cr and 2.5 eV on Fe and 1 eV on V: Fe, majority 1.00, 0.99 × 4 and minority 0.27, 0.22, 0.11, 0.10, 0.08; Cr, majority 0.96 × 2, 0.95, 0.32, 0.30 and minority 0.24, 0.23, 0.10, 0.09 × 2; V1, majority 0.38, 0.36, 0.34, 0.31, 0.28 and minority 0.35, 0.34, 0.33, 0.28, 0.26; V2, majority 0.93, 0.36, 0.31, 0.30, 0.23 and minority 0.30, 0.26, 0.23, 0.19, 0.10.", "The electrons with a U may settle in several states, and this is the lowest that a search found in this cell.", "The band gap is indirect, from the zone-boundary point k = (1, 0, 0) to a point near k = (0.45, 0, 0.11). Both edges of the gap belong to the spin of the negative moments. The least direct gap within one spin lies at a point near k = (0.53, 0, 0.11). Here k is in the reciprocal axes of the conventional cell."]}, "run_times": {"relaxation_and_ground_state": ["The learned potential PET-OMat, first guess at the structure, which DFT may not use (18 atoms): 18 s on 4 vCPUs (AMD EPYC).", "r²SCAN+U single point, 14 runs (18 atoms): from 18 s (45 k-points, light settings) to 41 s (45 k-points, spin-polarised) on 4 vCPUs (AMD EPYC), summing to 6.3 min.", "r²SCAN+U single point, 18 runs (spin-polarised): from 15 s (36 atoms, 24 k-points, light settings) to 36 s (18 atoms, 168 k-points) on 16 vCPUs (AMD EPYC), summing to 6.7 min.", "r²SCAN+U search for the lowest filling of the orbitals, 2 runs (18 atoms, 12 k-points, spin-polarised, light settings): 25 to 73 s each on 4 vCPUs (AMD EPYC).", "r²SCAN+U relaxation, 4 runs (18 atoms): from 15 s (75 k-points, 2 steps) to 32 s (45 k-points, spin-polarised, 6 steps) on 16 vCPUs (AMD EPYC), summing to 98 s.", "r²SCAN+U single point with band energies, 3 runs (18 atoms, 168 k-points, spin-polarised): from 33 s (bands at 42 k-points) to 45 s (bands at 79 k-points) on 16 vCPUs (AMD EPYC), summing to 1.9 min.", "Together these used 3.3 vCPU-hours."]}}